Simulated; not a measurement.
{"formula": "Zr3Ir", "space_group": "I-42m", "property": "a calculation that gave no result", "of": {"calculation": "the spins' linear response", "settings": {"transition": "Curie", "functional": "r2SCAN"}}, "method": {"name": "the spins' linear response, for the crystal as relaxed in r²SCAN", "program": "dft"}, "caution": "The crystal's structure or ground state is in some doubt; see the notes after the results.", "structure": {"cell": {"a": 10.765, "c": 5.739}, "sites": [["Zr", "8f", 0.354, 0, 0], ["Zr", "8i", 0.096, 0.096, 0.2388], ["Zr", "8i", 0.2053, 0.2053, 0.7446], ["Ir", "8g", 0.2922, 0, 0.5]], "relaxed_in": "r²SCAN", "starting_structure": "a measured one from the Crystallography Open Database"}, "ground_state": {"method": "r²SCAN", "program": "dft", "energy_above_hull_meV_per_atom": 1, "magnetic_order": "ferromagnetic"}, "notes_on_the_results": {"notes": ["The calculation in r²SCAN gave no ordering temperature. In this calculation the moments die, so there is nothing to couple.", "The remaining notes are on the crystal's structure and ground state.", "Learned potentials relaxed some other structures of this formula and put them higher, and DFT didn't calculate them, so one may still be lower.", "DFT often gives a metal weak moments that the real one lacks, so this one's may not be real."]}, "run_times": {"this_calculation": ["r²SCAN single point (16 atoms, 45 k-points, spin-polarised, light settings): 42 s on 4 vCPUs (AMD EPYC)."]}}